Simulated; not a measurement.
{"formula": "BaMn4O8", "space_group": "I4/m", "property": "magnetic ordering temperature, exchange couplings and magnons", "method": {"name": "r²SCAN linear response, with a classical Monte Carlo", "program": "The DFT code and UppASD 6.0.2"}, "notes": ["These values belong to the calculated collinear order, which may well not be the real one, and another order would have others.", "The spins are turned slightly, with all the electrons free to relax, and the energy is mapped on E = −Σ J e·e over pairs of unit vectors, so a positive J favours parallel spins.", "The response leaves out the U with which the crystal was relaxed.", "The model leaves out anisotropy, which can hold a collinear order against a small gain.", "The Curie–Weiss temperature is much rougher than an ordering temperature, and can have the wrong sign where couplings compete.", "A coupling's neighbours are the number of such pairs that an atom of its first site has, on average.", "The remaining notes are on the crystal's structure and ground state.", "r²SCAN+U can choose the wrong magnetic order, or give one to a crystal that really has none."], "caution": "Some of these results are doubtful; see the notes after them.", "values": {"curie_temperature_K": null, "mean_field_temperature_K": null, "curie_weiss_temperature_K": 329, "model_keeps_the_order": false, "magnon_bandwidth_meV": null, "mean_spins_with_what_they_induce_μB": {"Mn": 3.5}, "chief_couplings": [{"pair": "Mn–Mn", "distance_Å": 2.96, "neighbours": 2, "J_meV": -4.1}, {"pair": "Mn–Mn", "distance_Å": 3.11, "neighbours": 2, "J_meV": 25.7}, {"pair": "Mn–Mn", "distance_Å": 3.41, "neighbours": 4, "J_meV": 8.2}, {"pair": "Mn–Mn", "distance_Å": 5.02, "neighbours": 2, "J_meV": 0.7}, {"pair": "Mn–Mn", "distance_Å": 5.3, "neighbours": 4, "J_meV": 0.6}, {"pair": "Mn–Mn", "distance_Å": 5.57, "neighbours": 4, "J_meV": 1.1}]}, "structure": {"cell": {"a": 9.622, "c": 3.11}, "sites": [["Ba", "2a", 0, 0, 0], ["Mn", "8h", 0.1516, 0.3361, 0], ["O", "8h", 0.0418, 0.6675, 0], ["O", "8h", 0.3055, 0.6507, 0]], "relaxed_in": "r²SCAN+U (U = 1.7 eV on Mn)", "starting_structure": "a calculated one from the Materials Project"}, "ground_state": {"method": "r²SCAN+U", "program": "dft", "energy_above_hull_meV_per_atom": 56, "magnetic_order": "ferromagnetic"}, "notes_on_the_results": {"notes": ["An oxide or a halide without a gap is often a false metal, whose couplings can be far from the real crystal's.", "In this calculation it is a metal.", "All of one atom's couplings add up to: Mn +85.1 meV. The model fades them out between 12 and 24 Å, and each sum is of the faded ones, though the chief couplings are given whole.", "Cooled in UppASD, the model ends in another collinear order, 4.7 meV per spin below this order. That gain is 9.9% of the cooled state's energy. In that state the Mn–Mn pairs at 2.96 Å that are parallel in this order have a mean cosine of −1.00, and the Mn–Mn pairs at 5.02 Å that are parallel in this order have a mean cosine of −1.00.", "In a classical Monte Carlo (UppASD) the cooled state orders at 207 K, against 365 K in mean field. Since that state isn't the collinear order that was calculated, neither of its temperatures is given as a value. Couplings from small turns may not hold so far from the calculated order, so they suggest only that turning some spins would lower it.", "The response is on a k-mesh of 625 points, with a smearing of 0.1 eV.", "A metal's distant couplings converge slowly. In our test on 142 metals of up to 16 atoms, by the force theorem, a k-mesh 1.5 times as fine, with the couplings faded out by 36 Å, changed the mean-field temperature by a median 1%. It changed those stiffnesses and magnon speeds that we would give as values by a median 3%, and one in ten by over 14%, and it reversed the order's stability against small turns in 9 of the metals.", "The remaining notes are on the crystal's structure and ground state.", "The ground state's band gap isn't given, since it didn't pass our checks.", "The crystal's relaxation began in space group C2/m with 13 atoms in the primitive cell, and ended within 0.03 Å of the higher symmetry of space group I4/m.", "Another structure of this formula, one from the Materials Project in space group P-1, lies 23 meV per atom below the crystal."]}, "run_times": {"this_property": ["r²SCAN single point (13 atoms, 96 k-points, spin-polarised, light settings): 52 s on 4 vCPUs (AMD EPYC).", "r²SCAN single point with exchange couplings (13 atoms, 625 k-points, spin-polarised): 9.4 min on 8 vCPUs (Intel Xeon).", "UppASD, classical Heisenberg Monte Carlo temperature scan with the model's ground state (4 spins and 3,240 couplings per cell, supercells of some thousands of spins): 9.7 min on 2 vCPUs (AMD EPYC).", "Together these used 98 vCPU-minutes."]}}